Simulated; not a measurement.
{"formula": "YMg14Nb", "space_group": "Amm2", "property": "orbital make-up of the electronic states", "method": {"name": "r²SCAN, with Löwdin's projections of the states", "program": "our DFT code", "known_error": "In our tests on 61 crystals, our DFT code and VASP agreed within 0.05 eV on a centre and 1 point on a share nine times in ten, but another choice of orbitals often changes a share by 10 to 60% of itself, and typically moves a centre by 0.1 eV, or by 0.3 for an early metal's d and 0.7 for a metal's p."}, "notes": ["Our DFT code projects the states on free atoms' orbitals, made orthogonal by Löwdin's method, and our own script averages over energy, so counts and shares are approximate.", "A shell's centre is the mean energy of the middle 80% of its filled states, over all its element's atoms, and its marks are the means around their 10% and 90% points. Its count includes its share of the bonds, so a formally empty shell has one too.", "Energies are from the Fermi level, and states are counted down to −17 eV. A shell may have gaps between its marks, so its centre is a mean and needn't be a level. Weight in a distant band can pull a mark far out, and the centre too.", "Densities of states are of both spins, and are converged to about 5%, except beside narrow peaks and in dips. Those at the Fermi level are averaged over about 0.1 eV, so beside a steep edge they take in its tail.", "The d shell of Y is wide enough to take in part of the neighbours' states, so its weight in the filled states and at the Fermi level can be too high.", "The remaining notes are on the crystal's structure and ground state.", "A non-collinear magnetic order, of which none was calculated, may be lower.", "r²SCAN can give a metal moments that are too large, or that the real one lacks, and can choose the wrong order."], "caution": "Some of these results are doubtful; see the notes after them.", "structure": {"cell": {"a": 10.314, "b": 6.307, "c": 11.295}, "sites": [["Y", "2a", 0, 0, 0], ["Mg", "2b", 0.5, 0, 0.0045], ["Mg", "2b", 0.5, 0, 0.5019], ["Mg", "4c", 0.2389, 0, 0.3444], ["Mg", "4c", 0.2577, 0, 0.8394], ["Mg", "4d", 0, 0.2449, 0.7482], ["Mg", "4e", 0.5, 0.2473, 0.2535], ["Mg", "8f", 0.2513, 0.2442, 0.5895], ["Nb", "2a", 0, 0, 0.5035]], "relaxed_in": "r²SCAN", "starting_structure": "a calculated one from the Alexandria database"}, "values": {"filled_shells": {"Y 4d": {"electrons_per_atom": 2.9, "centre_eV": -1.37, "lower_mark_eV": -3.3, "upper_mark_eV": -0.2}, "Nb 4d": {"electrons_per_atom": 4.9, "centre_eV": -1.33, "lower_mark_eV": -2.7, "upper_mark_eV": -0.4}}, "states_at_the_fermi_level_per_eV_per_atom": 0.45, "mean_states_per_eV_per_atom_in_ranges_from_the_fermi_level": {"−1.5 to 0 eV": 0.55, "−0.3 to 0 eV": 0.49, "0 to 0.3 eV": 0.47, "0 to 1.5 eV": 0.49}, "shares_at_the_fermi_level_percent": {"Y 4d": 18, "Nb 4d": 14, "the rest": 68}, "states_at_the_fermi_level_per_eV_per_atom_of_its_element": {"Y 4d": 1.27, "Nb 4d": 1.03}}, "ground_state": {"method": "r²SCAN", "program": "our DFT code", "energy_above_hull_meV_per_atom": 98, "magnetic_order": "antiferromagnetic"}, "notes_on_the_results": {"notes": ["Within 1.5 eV of the Fermi level the density of states, per eV and atom and averaged over about 0.1 eV, is highest (0.65) at the upper end of that range. Within 1.5 eV of the Fermi level it is lowest (0.37) at +1.05 eV.", "The rest of the states lies in shells that aren't named, such as most elements' outer s, or in no orbital, as between the atoms. At the Fermi level it is so large that the named shells are a poor description. Most metals' empty p shells aren't projected on, so their neighbours' counts and shares take in part of that weight.", "The remaining notes are on the crystal's structure and ground state.", "Learned potentials relaxed some other structures of this formula and put them higher, and DFT didn't calculate them, so one may still be lower."]}, "run_times": {"this_property": ["Our DFT code, r²SCAN single point with density of states (32 atoms, 6×6×6 k-mesh, 11×11×11 k-mesh for the density of states, spin-polarised): 15 min on 16 vCPUs (Intel Xeon)."]}}